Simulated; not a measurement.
{"formula": "La3IrPt2Ga3", "space_group": "P-62m", "property": "relaxed structure and formation energy", "method": {"name": "r²SCAN", "program": "our DFT code", "known_error": "On alloys and other crystals with few anions or none in our tests, it missed measured formation enthalpies by 0.05 eV per atom and volumes by 1.5% on average. Its competing phases and elements may have used any of our builds. Put on one zero, their energies agreed within 0.13 meV per atom in nine of ten, but about one magnetic run in fifty ended in another state."}, "notes": ["A learned potential took the relaxation's first steps, and DFT finished it. No distortion of lower symmetry was looked for, except any that an order of spins or orbitals brings, so the crystal may be unstable against one.", "The values with spin–orbit coupling rest on a further run, with no atom moved. All the others leave it out. In our tests on six compounds, our DFT code and VASP differed by 0.01 eV per atom on average in the coupling's effect on the formation energy.", "The hull is built from a list of measured and predicted phases of these elements, in the same method. Most of those were relaxed by a learned potential and then loosely by DFT, which in a few left the potential's cell as it was.", "In our tests the cohesive energies of 22 transition metals missed by 0.4 eV per atom on average, and a compound carries its elements' errors in proportion.", "The states at the Fermi level are averaged over about 0.1 eV.", "The formation energy is relative to double hcp La, fcc Ir, fcc Pt and α-Ga.", "Our list of phases has no other structure of this formula, so none was compared."], "values": {"formation_energy_eV_per_atom": -1.034, "energy_above_hull_meV_per_atom": 0, "cohesive_energy_eV_per_atom": 5.34, "band_gap_eV": 0.0, "states_at_fermi_level_per_eV_per_atom": 0.51, "unenhanced_sommerfeld_coefficient_mJ_per_K2_per_mol_of_atoms": 1.2, "density_g_per_cm3": 10.35, "volume_Å3_per_atom": 21.53, "magnetic_order": "none", "formation_energy_with_spin_orbit_eV_per_atom": -1.015, "band_gap_with_spin_orbit_eV": 0.0, "states_at_fermi_level_with_spin_orbit_per_eV_per_atom": 0.54, "dimensions_of_bonding": 3, "is_polar": false, "nearest_neighbours_Å": {"Ir–Ga": 2.66, "Pt–Ga": 2.92, "La–Ir": 3.02}, "neighbours": {"La": "1 Ir at 3.02 Å, 4 Pt at 3.04 Å, 6 Ga (4 at 3.36 and 2 at 3.38 Å) and 4 La at 3.81 Å", "Ir": "6 Ga at 2.66 Å and 3 La at 3.02 Å", "Pt": "3 Ga at 2.92 Å and 6 La at 3.04 Å", "Ga": "2 Ir at 2.66 Å, 2 Ga at 2.82 Å, 2 Pt at 2.92 Å and 6 La (4 at 3.36 and 2 at 3.38 Å)"}, "lowest_mixture_of_other_formulas": [{"formula": "LaPtGa", "space_group": "Pnma", "share_of_atoms": 0.667, "formation_energy_eV_per_atom": -1.123, "structure_is_from": "the Materials Project"}, {"formula": "LaIrGa", "space_group": "Pnma", "share_of_atoms": 0.333, "formation_energy_eV_per_atom": -0.853, "structure_is_by_analogy": true}], "energy_above_that_mixture_meV_per_atom": -1}, "structure": {"cell": {"a": 7.295, "c": 4.205}, "sites": [["La", "3f", 0.4139, 0, 0], ["Ir", "1a", 0, 0, 0], ["Pt", "2d", "1/3", "2/3", 0.5], ["Ga", "3g", 0.7769, 0, 0.5]], "relaxed_in": "r²SCAN", "before_relaxation": {"source": "a guess, made by putting other elements into another crystal's structure, and relaxing or resizing it with learned potentials", "space_group": "P-62m", "cell": {"a": 7.367, "c": 4.142}, "sites": [["La", "3f", 0.418, 0, 0], ["Ir", "1a", 0, 0, 0], ["Pt", "2d", "1/3", "2/3", 0.5], ["Ga", "3g", 0.7778, 0, 0.5]]}}, "notes_on_the_results": {"notes": ["The relaxed crystal is itself among the listed phases, one built by analogy with a form of La₃IrPt₂Sn₃.", "No lower state came from starting with parallel or opposed spins."]}, "run_times": {"relaxation_and_ground_state": ["The learned potential PET-MAD, first guess at the structure, which DFT may not use (9 atoms): 12 s on 4 vCPUs (AMD EPYC).", "Our DFT code, r²SCAN single point, 10 runs (9 atoms): from 11 s (225 k-points, light settings) to 25 s (225 k-points, spin-polarised, light settings) on 4 vCPUs (AMD EPYC), summing to 2.8 min.", "Our DFT code, r²SCAN single point, 4 runs (18 atoms, spin-polarised, light settings): from 16 s (5×5×5 k-mesh) to 33 s (180 k-points) on 16 vCPUs (AMD EPYC), summing to 1.9 min.", "Our DFT code, r²SCAN relaxation (9 atoms, 225 k-points, 6 steps): 21 s on 4 vCPUs (AMD EPYC).", "Our DFT code, r²SCAN single point with band energies (9 atoms, 360 k-points, bands at 120 k-points): 14 s on 16 vCPUs (AMD EPYC).", "Our DFT code, r²SCAN single point with density of states (9 atoms, 112 k-points, 896-point k-mesh for the density of states): 24 s on 4 vCPUs (AMD EPYC).", "Our DFT code, r²SCAN+SOC single point with density of states (9 atoms, 112 k-points, 896-point k-mesh for the density of states): 27 s on 16 vCPUs (AMD EPYC).", "Together these used 55 vCPU-minutes."]}}